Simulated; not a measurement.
{"formula": "LiGaO2", "space_group": "Pna2_1", "property": "the elastic constants, and the bulk, shear and Young's moduli", "method": {"name": "small strains, starting from the crystal as relaxed in revPBE+D3", "program": "our DFT code", "run_in": "revPBE+D3", "as_run": ["Our DFT code strained the relaxed crystal, in revPBE+D3."], "in_general": "The cell is strained slightly along each independent direction, its atoms are relaxed, and the elastic constants are read from the stresses, in the ground state's own method and magnetic order. The moduli are Hill's means for a dense polycrystal at 0 K. They say how a perfect crystal gives at first, and nothing of when it yields or breaks. Our DFT code, VASP or ABINIT gives the forces and stresses, and our own scripts fit the constants to them. Outside our DFT code they also relax the atoms, and they correct VASP's stress for its cutoff."}, "notes": ["Our DFT code strained the relaxed crystal, in revPBE+D3."], "values": {"bulk_modulus_in_GPa": 92, "shear_modulus_in_GPa": 46, "Young's_modulus_in_GPa": 119}, "structure": {"cell": {"a": 5.41, "b": 6.352, "c": 5.027}, "sites": [["Li", "4a", 0.082, 0.1243, 0], ["Ga", "4a", 0.0835, 0.626, -0.0034], ["O", "4a", 0.0722, 0.6159, 0.6242], ["O", "4a", 0.0887, 0.1345, 0.609]], "relaxed_in": "revPBE+D3", "starting_structure": "a measured one from the Crystallography Open Database"}, "notes_on_the_results": {"notes": ["Elastic constants in GPa (atoms relaxed under strains of about 1%, x along a and y in the plane of a and b): C₁₁ = 169, C₁₂ = 72.2, C₁₃ = 54.2, C₂₂ = 142, C₂₃ = 54.2, C₃₃ = 156, C₄₄ = 47.9, C₅₅ = 40.5, C₆₆ = 49.0.", "A polycrystal, by Hill's mean: bulk modulus 91.7 GPa, shear modulus 46.2 GPa, Young's modulus 119 GPa, Poisson's ratio 0.28."]}, "run_times": {"this_calculation": ["Our DFT code, revPBE+D3 relaxation in a fixed cell for the elastic constants, 6 runs (16 atoms, 120 k-points): from 11 s (5 steps) to 31 s (6 steps) on 16 vCPUs, summing to 1.7 min.", "Our DFT code, revPBE+D3 relaxation in a fixed cell for the elastic constants (16 atoms, 120 k-points, 3 steps): 37 s on 4 vCPUs (AMD EPYC).", "Together these used 29 vCPU-minutes."]}}